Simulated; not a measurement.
{"formula": "Hf8Co2Pt", "space_group": "C2/m", "property": "optical response and colour of a metal", "method": {"name": "r²SCAN", "program": "dft", "known_error": "In our tests on 21 metals, its reflectance near 633 nm missed the measured one by 4 percentage points in the median, but by 19 to 28 in copper, TiN and AuAl₂, and in an earlier test by 38 in VN."}, "notes": ["The spectrum is that of independent particles, without local fields or spin–orbit coupling. The free electrons' damping isn't calculated, but taken as 0.1 eV. The transitions between bands are smeared by 0.1 eV, and their lifetimes, which would smooth peaks and dips, are left out.", "A reflectance is a flat surface's at normal incidence, and the colour is that of its mirror reflection in daylight. They and ε are means over polarisations. The film is free-standing and has that mean ε, and the sunlight is AM1.5G. The sphere is far smaller than the wavelength, and a value for a range is a mean over photon energy.", "The lowest plasmon is taken as the first energy at which ε₁ rises through zero with an ε₂ under 2, or under 5 if that zero is sharp. The strongest peak of energy loss can lie far higher. Over 8 eV ε₁ often grazes zero, so the plasmon can be many eV wide, and another zero could have counted. Its energy hasn't been tested against measurement.", "The remaining notes are on the crystal's structure and ground state.", "r²SCAN puts the magnetic metals Cr, Fe and Co too low in energy beside many of their compounds, so one that has been made can seem unstable, most of all where that element is among its competing phases."], "structure": {"cell": {"a": 16.534, "b": 4.556, "c": 6.025, "beta": 109.94}, "sites": [["Hf", "4i", 0.0933, 0, 0.4811], ["Hf", "4i", 0.1784, 0, 0.0059], ["Hf", "4i", 0.2983, 0, 0.6486], ["Hf", "4i", 0.4702, 0, 0.2332], ["Co", "4i", 0.3309, 0, 0.2673], ["Pt", "2a", 0, 0, 0]], "relaxed_in": "r²SCAN", "starting_structure": "a calculated one from the Alexandria database"}, "values": {"unscreened_plasma_energy_of_free_electrons_eV": 1.92, "least_unscreened_plasma_energy_over_polarisations_eV": 1.79, "polarisation_of_plasmon_and_onset": "in the direction in which the crystal conducts best", "lowest_plasmon_eV": 16.17, "interband_onset_eV": null, "reflectance_percent": {"450 nm": 51, "550 nm": 51, "633 nm": 54, "650 nm": 54}, "permittivity_at_633_nm": {"ε1": 2.6, "ε2": 23}, "interband_ε2": {"0.5 eV": 56, "0.75 eV": 47, "1 eV": 39, "1.25 eV": 34, "1.5 eV": 32, "2 eV": 22, "3 eV": 17, "5 eV": 9.7}, "colour_CIELAB": {"L*": 77, "a*": 2, "b*": 1, "C*": 2}, "sunlight_absorbed_by_an_opaque_piece_percent": 44, "daylight_through_a_10_nm_film_percent": 22, "width_of_hyperbolic_range_eV": 0.0, "absorption_of_a_small_sphere_in_water_um2_per_um3": {"400 to 700 nm": 13, "700 to 1350 nm": 4.2}, "mean_interband_ε2_from_800_to_2500_nm": 40}, "ground_state": {"method": "r²SCAN", "program": "dft", "energy_above_hull_meV_per_atom": 112, "magnetic_order": "none"}, "notes_on_the_results": {"notes": ["The free electrons' plasma energy is 1.92 eV (2.1 at 35° from a, 1.9 along b and 1.8 at 55° from c). The plasmon is given for light polarised in the direction in which the crystal conducts best. That polarisation's ε₁ first rises through zero at 0.17 eV, but with an ε₂ of 189 that is too damped to count as a plasmon. The lowest zero that is sharp, or has little loss, is the plasmon at 16.17 eV.", "For light polarised in the direction in which the crystal conducts best, the ε₂ of the transitions between bands is already over 1 at 0.3 eV, the lowest energy that is looked at, so no onset is given. A clear window, in which it stays under 1 just above the plasmon, is looked for only where the plasmon lies under 5 eV.", "The absorption of a small sphere of it in water has no strong, clear peak between 0.5 and 5 eV, but rises to 53 μm² per μm³ by 5 eV. The sphere's plasmon needs ε₁ near −3.5 and a small ε₂.", "From 3.23 eV to 3.69 eV, ε₁ is negative for one polarisation and positive for another, and that is the widest of several such stretches. But to count as hyperbolic it has to be larger in size than ε₂ in both, and no such range is 0.05 eV wide. Within that stretch it comes nearest at 3.56 eV, where ε is −0.91 + 14i at 32° from c and 0.80 + 15i at 52° from a."]}, "run_times": {"this_property": ["r²SCAN single point with independent-particle optics (11 atoms, 315 k-points, 248 bands, k·p interpolation between the k-points): 3.5 min on 16 vCPUs (Intel Xeon)."]}}